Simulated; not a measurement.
{"defect": "Ga in place of Al", "place": "4.8 Å into the amorphous Al₂O₃ from interface 2, amorphous InGa₃Zn₂O₈ over amorphous Al₂O₃", "stack": "amorphous Al₂O₃ on amorphous InGa₃Zn₂O₈", "series": ["Ga on the Al site of amorphous Al₂O₃ in a stack of amorphous Al₂O₃ on amorphous InGa₃Zn₂O₈, by its depth at interface 2, amorphous InGa₃Zn₂O₈ over amorphous Al₂O₃"], "model": "The clean cell has 270 atoms and is 11.0 × 11.0 Å in the plane. It repeats 14 Å of amorphous InGa₃Zn₂O₈ and 11 Å of amorphous Al₂O₃, with no vacuum. The periodic stack has 14 Å of amorphous InGa₃Zn₂O₈ and 11 Å of amorphous Al₂O₃, with two abrupt interfaces and no hydrogen. Both glasses were melted and quenched together, with walls to keep their cations from mixing, on the learned potential NEP89, and then annealed on the learned potential PET-MAD, while a restraint kept the layers from polarising along the normal. This one was chosen from 8 that r²SCAN relaxed, by their energies, gaps, built-in fields and odd coordinations. It was quenched as InGaZnO₄, and Ga then replaced half of the In, evenly in depth and on the sites with fewer neighbours. r²SCAN aged it by keeping whichever of 1022 local disturbances lowered it, and relaxed its atoms and its period at a fixed area. The glass rearranged on that replacement, with atoms moving by up to 2.2 Å, so a site may have other neighbours than in the InGaZnO₄ stack. It is one model of many possible local structures.", "method": "Plane-wave PAW DFT in our DFT code, with waves that fade out about a cutoff of 510 eV and end at 561, the one k-point (¼, ¼, ¼) and 0.01 eV of Gaussian smearing. The meta-GGA r²SCAN and the screened hybrid HSE06 each relaxed all the atoms, at a fixed lattice. The learned potential PET-MAD, which knows no charge, relaxed 42 starts near this site and proposed 7 forms. Rough neutral single points, and then the relaxed states' orbitals, suggested which charges could be stable with the Fermi level between about 0.0 and 4.5 eV on HSE06's scale below. No charge past ±4 was tried, nor past ±2 in a cell that differs from the clean one only by an O atom or an added H. r²SCAN relaxed the likeliest forms, and some that were built by rule, with the charge 0 or −1. In each charge that it held, it also relaxed any new form among the lowest two that another learned potential found from those forms and 32 or more distortions. That search had two rounds, whose starts and forms are counted together, repeats included. The second had more and other distortions, and handed up to twice as many forms to r²SCAN. HSE06 relaxed the lowest of them and further starts, with the charge 0 or −1. Each charge's lowest state was then solved again, in every functional, with a free spin and a search for lower electronic states. A charge counts only if it stays at the defect. Its periodic images are removed by this study's own solution of Komsa and Pasquarello's model, with a Gaussian charge and a fitted dipole between layers of calculated permittivity, lined up at the far atoms. As a check, HSE06 relaxed each state again in a cell of twice the area, without that search. A layer's band edges are calculated apart, in the same functional on a k-mesh, and lined up by the potential at its inner atoms. They are the bulk material's, and lack a thin layer's confinement, though a monolayer's are those of the lone sheet. A crystal's have r²SCAN's shift from spin–orbit coupling, which nothing else has, and a glass's lie in the tails of its bands. No energy has vibrations or temperature.", "known_errors": "Against 10 measured levels of dangling bonds at Si and SiC under SiO₂, HSE06 was 0.58 eV off on average (28% of the gap). That failed our check, as it did no better between like cases than predicting no change. On Si its +1/0 levels were on average 0.31 eV too low (28%), and its 0/−1 levels 0.13 eV too high (12%). On SiC those of a C adatom over a second-layer C, which may not be the measured centre, were 2.01 eV too high (62%). Against 46 measured levels of main-group defects in bulk crystals, placed in the middle of such stacks' channels, HSE06 gave a value for 43, and was 0.13 eV off on average (7% of the gap). That missed our marks, but beat predicting no change between like cases. Against 24 measured levels of transition metals placed likewise, HSE06 was 0.18 eV off on average (13% of the gap). That passed our check. Against 9 measured levels in insulators, which are less surely assigned, HSE06 gave a value for 7, and was 0.54 eV off on average (8% of the insulator's calculated gap), mostly too low. That missed our marks, but beat predicting no change between like cases. Against 36 measured valence offsets at insulators, HSE06 was 0.73 eV off on average (36% of their size), mostly too low. That missed our marks, but beat predicting no change between like cases. HSE06's isotropic hyperfine couplings were a median of 22% from 9 measured ones. That missed our marks, but beat predicting no change between like cases. A 4×4 k-mesh moved r²SCAN's formation energies of seven defects by up to 0.03 eV (about 1%) in a stack on Si that is 12 Å wide, and a Si vacancy's by 0.18 eV (about 5%) in one of 11 Å. The search for forms had one round unless the method says two, and it can miss a lower one, above all in a glass. After one round, a harder search put some charge over 0.1 eV lower in r²SCAN in 18 of 70 random defects, by 0.55 eV on average (19% of those formation energies) and up to 1.3. After two, a third round did so in 8 of 50 others, by 0.47 eV on average (23% of those formation energies) and up to 1.0. A state with fewer than two unpaired electrons had our DFT code's light search for lower electronic states, and its standard one lowered none of 180 such states. In 139 defects, VASP's r²SCAN levels on the same structures differed by 0.02 eV on average (0.8% of the first layer's HSE06 gap).", "notes": ["None of the other charges that were tried gave HSE06 a deep level in that range. This cell can't show a shallow level.", "The defect may have further levels in its own layer's wider gap, since a charge whose orbital lies in the bands of amorphous InGa₃Zn₂O₈ can't be kept on it here.", "In HSE06 the valence band of amorphous Al₂O₃ reaches into the gap of amorphous InGa₃Zn₂O₈, to 0.29 eV, so a level or a Fermi level under that lies in that band."], "conventions": "Edges, levels and orbitals count from each functional's own valence edge of amorphous InGa₃Zn₂O₈, where that layer comes nearest to the defect. A formation energy has the Fermi level there, and exchanges atoms with α-Ga and fcc Al. A solid element has its r²SCAN structure, a dense k-mesh, and no spin unless it's Cr, Mn, Fe, Co or Ni. A hybrid's energy for a metal is a doubtful zero, as the program often warned there of an unstable state, and its search lowered Co and Ni by 0.1 to 0.3 eV an atom. Atoms keep their numbers in the clean stack. The near atoms' places count from the defect's centre, with z across the layers. Each is at its periodic image nearest that, so a bond may cross the cell's edge. An IAO charge is an atom's charge in our DFT code's intrinsic atomic orbitals.", "the_site_in_the_clean_stack_in_HSE06": {"atoms": [{"atom": "Al161", "bonds_angstrom": ["O 1.802", "O 1.837", "O 1.839", "O 1.981", "O 1.988"], "iao_charge": 1.34}]}, "band_edges_eV": {"HSE06": {"amorphous InGa₃Zn₂O₈": {"valence": 0.0, "conduction": 2.86}, "amorphous Al₂O₃": {"valence": 0.29, "conduction": 5.73}}, "HISS": {"amorphous InGa₃Zn₂O₈": {"valence": 0.0, "conduction": 3.81}, "amorphous Al₂O₃": {"valence": 0.25, "conduction": 6.76}}, "TASK": {"amorphous InGa₃Zn₂O₈": {"valence": 0.0, "conduction": 2.71}, "amorphous Al₂O₃": {"valence": 0.19, "conduction": 6.3}}, "r²SCAN": {"amorphous InGa₃Zn₂O₈": {"valence": 0.0, "conduction": 1.71}, "amorphous Al₂O₃": {"valence": 0.24, "conduction": 4.62}}}, "lowest held charges as the Fermi level rises through the gap of amorphous InGa₃Zn₂O₈": {"HSE06": ["0"], "HISS": ["0"], "TASK": ["0"], "r²SCAN": ["0"]}, "charge_states": [{"charge": "0", "formation_energy_eV": {"HSE06": 2.81, "HISS": 2.96, "r²SCAN": 2.89}, "in_HSE06": {"net_spin_moment_mu_B": 0, "atoms": [{"atom": "Ga271", "bonds_angstrom": {"O217": 1.859, "O71": 1.881, "O244": 1.903, "O255": 2.037, "O79": 2.07}, "iao_charge": 1.19}], "new_bonds_angstrom": {"O71–Ga271": 1.88, "O79–Ga271": 2.07, "O217–Ga271": 1.86, "O244–Ga271": 1.9, "O255–Ga271": 2.04}, "largest_move_of_a_host_atom_angstrom": {"within 5 Å": 0.08, "beyond": 0.04}, "included_correction_for_periodic_images_eV": 0.0, "near_atoms_angstrom": {"Ga271": [0.0, 0.0, 0.0], "O217": [-0.15, 1.79, -0.46], "O71": [-0.16, -1.83, -0.4], "O244": [1.08, 0.21, 1.55], "O255": [-1.83, -0.1, 0.89], "O79": [1.42, 0.11, -1.5], "Al174": [1.14, 2.14, -1.63], "Al159": [0.44, -2.91, 0.96], "Al160": [0.43, 1.09, 2.93], "Al191": [-2.02, -1.33, 2.14], "Al165": [2.76, -0.47, 1.62], "O86": [-0.52, -2.25, 2.31], "Al175": [-3.22, 0.81, 0.29], "Al151": [-1.23, 3.15, 0.09], "Al154": [1.19, -0.27, -3.21], "O251": [2.12, -2.34, 1.44], "O125": [-2.67, 2.09, -0.76]}}, "change of HSE06's formation energy in a cell of twice the area, eV": -0.01, "higher_forms_without_the_electronic_search": {"r²SCAN": [{"eV_higher": 0.21, "net_spin_moment_mu_B": 0, "new_bonds_angstrom": {"O71–Ga271": 1.87, "O79–Ga271": 1.94, "O97–Al187": 1.93, "Al174–O236": 1.85, "O217–Ga271": 1.86, "O244–Ga271": 1.94, "O255–Ga271": 2.14}, "broken_bonds_angstrom": {"O79–Al174": 2.97, "O98–Al174": 3.02, "Al187–O249": 2.67}}]}}], "to_add_to_HSE06's_formation_energies_eV": {"with Al from amorphous Al₂O₃ that is in equilibrium with the element O": -7.49}, "charges_tried_and_not_held": {"HSE06": {"−1": "an electron lay in the stack's own empty states, wholly or in part"}, "r²SCAN": {"−1": "an electron lay in the stack's own empty states, wholly or in part"}}, "agreement_of_the_functionals": {"formation_energies_of_one_sign": "1 of 1"}, "run_times": ["r²SCAN relaxation in our DFT code, 6 runs (270 atoms): 85 to 334 s each on 16 vCPUs (AMD EPYC, Intel Xeon 6975P-C).", "search of the defect's forms with the learned potential PET-MAD, 2 runs (270 atoms): 235 to 243 s each on 16 vCPUs (AMD EPYC).", "r²SCAN single point with a search for lower states in our DFT code, 2 runs (270 atoms): 137 to 163 s each on 16 vCPUs (AMD EPYC).", "r²SCAN rough single points on the proposed forms in our DFT code, 2 runs (270 atoms): 121 to 158 s each on 16 vCPUs (Intel Xeon).", "relaxations with a learned potential, and not DFT, 2 runs (270 atoms): 7 to 15 s each on one shared H100.", "HSE06 relaxation in our DFT code, 2 runs (270 to 540 atoms): 25 to 29 s each on one H200.", "HSE06 single point with a search for lower states in our DFT code (270 atoms): 588 s on 32 vCPUs (AMD EPYC).", "HSE06 relaxation in our DFT code, 3 runs (270 to 540 atoms): 18 to 48 s each on one H100.", "HSE06 single point with a search for lower states in our DFT code (270 atoms): 37 s on one H100.", "HISS single point with a search for lower states in our DFT code (270 atoms): 52 s on one H100.", "HISS single point with a search for lower states in our DFT code (270 atoms): 559 s on 32 vCPUs (AMD EPYC).", "TASK single point with a search for lower states in our DFT code (270 atoms): 13 s on one H100.", "TASK single point with a search for lower states in our DFT code (270 atoms): 145 s on 16 vCPUs (AMD EPYC)."]}